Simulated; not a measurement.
{"formula": "Ba3Y2O6", "space_group": "I4/mmm", "property": "point defect", "of": {"defect": "Y on Ba's site", "site": ["Ba", "2a", 0, 0, 0]}, "method": {"name": "HSE06 supercell at one k-point, with the atoms held where r²SCAN left them after a search in PBEsol, and corrected for its size", "program": "VASP 6.6.1, with our DFT code for the band gap and the permittivities, and pydefect 0.10.1 for the correction"}, "notes": ["Charges from +1 to −1 were calculated, in a supercell of 55 atoms whose images lie 9.8 Å apart. There, at one mean-value k-point, away from Γ, VASP relaxed eleven defect structures with PBEsol, and then, with r²SCAN, the best at each charge that the defect held. A relaxation stops, often at its first step in the second functional, once it is predicted to gain under 4 meV more in the first or 8 meV in the second, and that gain is counted. One that runs out of steps may have up to 50 meV left. The size correction (after Kumagai and Oba) uses a static permittivity of 21 to 59 by axis. Of two sites it is on the one that is lowest at a charge of +1, by 0.11 eV in PBEsol. Its other charges were started only there, and on another site its levels may differ.", "Only the nearest neighbours are listed, so longer bonds may be left out.", "The remaining notes are on the crystal's structure and ground state.", "The gap in r²SCAN is typically 20 to 30% too narrow, by our tests."], "caution": "Some of these results are doubtful; see the notes after them.", "structure": {"cell": {"a": 4.374, "c": 21.475}, "sites": [["Ba", "2a", 0, 0, 0], ["Ba", "4e", 0, 0, 0.1828], ["Y", "4e", 0, 0, 0.3987], ["O", "4e", 0, 0, 0.3001], ["O", "8g", 0, 0.5, 0.0826]], "relaxed_in": "r²SCAN", "starting_structure": "a calculated one from the Materials Project"}, "values": {"host_band_gap_eV": 3.99, "stable_charges": [1, 0], "further_charges_may_be_stable": true, "transition_levels": [{"charges": "+1/0", "above_valence_band_eV": 3.95, "below_conduction_band_eV": 0.04}]}, "ground_state": {"method": "r²SCAN", "program": "our DFT code", "energy_above_hull_meV_per_atom": 48, "magnetic_order": "none"}, "notes_on_the_results": {"notes": ["VASP then ran HSE06 on two of the defect's structures and on the perfect cell, with the atoms held. Those are the states that were stable in r²SCAN or might become so, and the hybrid hasn't tested any other charge. The valence-band top is the perfect cell's highest level, moved by r²SCAN's step from its k-point to the true top, and the gap of 4.0 eV is HSE06's by our DFT code.", "As the Fermi level rises through the gap, the defect's charge goes from +1 to 0. (+1/0) lies 3.95 eV above the valence-band top and 0.04 eV below the conduction-band bottom. No negative state was found to be stable in the gap (but no starting structure put a second electron into the first one's distortion).", "Counting from the valence-band top, the study from r²SCAN's energies, in the same gap, has (+1/0) at 3.94 eV. That study's energy at a charge of 0 isn't plain r²SCAN's, whose self-interaction tends to spread a carrier. The trapped electron's energy is taken from its orbital, as calculated in the same structure without that carrier. Not all of that study's levels are settled.", "At a charge of +1, it has 6 O at 2.32 to 2.46 Å, where Ba had 8 O at 2.82 Å (of which 2 O are now 3.27 to 3.44 Å away), and 3 O atoms have moved 0.7 Å off their sites. At a charge of 0, with one unpaired electron and 55% of the atoms' spin on two Y, it has 6 O at 2.31 to 2.45 Å, where Ba had 8 O at 2.82 Å (of which 2 O are now 3.36 to 3.55 Å away), and lies 0.3 Å off the site, and 3 O atoms have moved 0.7 to 0.8 Å off their sites.", "At a charge of 0, HSE06 leaves a force of 0.9 eV/Å, net of any in the perfect cell, on an atom, so that state might gain up to some tenths of an eV by relaxing.", "At a charge of −1 the extra electrons spread widely from each of the search's usual starting structures that settled in PBEsol, whose conduction band lies too low. So three distorted starting structures were relaxed again at a k-point where that band lies 0.34 eV higher. None gave a settled structure with those electrons localised in the gap. A DX centre isn't ruled out.", "HSE06 often makes so wide a gap too narrow, by a few tenths of an eV or, in the widest, by over 2 eV, so levels may lie further from one edge or both than is given, and one just inside the true gap may be missed.", "The remaining notes are on the crystal's structure and ground state.", "Learned potentials relaxed some other structures of this formula and put them higher, and DFT didn't calculate them, so one may still be lower."], "on_the_method": {"known_error": "This sort of defect wasn't checked systematically, but donors' levels deeper than 0.1 eV were 0.3 eV from measured ones on average, and anion vacancies' 0.5 eV."}}, "run_times": {"this_property": ["Our DFT code, r²SCAN single point (11 atoms, 64 k-points): 3 s on 4 vCPUs (AMD EPYC 9R45).", "Our DFT code, HSE06 single point (11 atoms, 64 k-points): 11 min on 16 vCPUs (AMD EPYC).", "Our DFT code, r²SCAN single point with band energies (11 atoms, 147 k-points, bands at 4 k-points): 9 s on 4 vCPUs (AMD EPYC).", "Our DFT code, r²SCAN DFPT Γ-point phonons, permittivity and Born charges with their ground state (11 atoms, 72 k-points, further k-points of its own for the field's response): 20 s on 16 vCPUs (AMD EPYC).", "pydefect, finite-size charge corrections, 17 runs: 2 to 5 s each on 4 vCPUs (AMD EPYC), summing to 46 s.", "Its runs, timed or not, include those on the perfect crystal, and the semilocal search for the defect's structures."]}}